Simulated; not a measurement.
{"formula": "CrF2", "space_group": "P2_1/c", "property": "relaxed structure and ground state", "method": {"name": "r²SCAN0", "program": "dft", "in_general": "The crystal is relaxed with density functional theory in a plane-wave PAW code, using r²SCAN0, a hybrid of r²SCAN with a quarter of exact exchange, with spin. DFT starts from a learned potential's guess (PET-MAD or PET-OMat) where that lies near the starting structure, and from the starting structure too where the guess goes far. A few collinear magnetic orders are tried wherever a moment survives, and the relaxation keeps the starting symmetry unless such an order lowers it. All this is at 0 K, for perfectly ordered crystals, without zero-point energy, spin–orbit coupling, a Hubbard U or long-range dispersion forces. Here r²SCAN relaxes each crystal first and searches its magnetic orders. r²SCAN0 then relaxes it again on a coarser k-mesh, and its energy is corrected to the usual mesh by the change that r²SCAN shows between the two. In HSE06, where we tested it, that leaves an error of about 2 meV per atom in an insulator, and up to 20 in a metal. Where both functionals give a crystal no moments and a gap of over 0.15 eV, and r²SCAN shows that the coarser mesh displaces its structure, that is corrected in the same way."}, "structure": {"cell": {"a": 3.53, "b": 4.685, "c": 5.523, "beta": 122.42}, "sites": [["Cr", "2a", 0, 0, 0], ["F", "4e", 0.2485, 0.1995, 0.797]], "relaxed_in": "r²SCAN0", "starting_structure": "a measured one from the Crystallography Open Database", "before_relaxation": {"space_group": "P2_1/c", "cell": {"a": 3.505, "b": 4.718, "c": 5.561, "beta": 122.27}, "sites": [["Cr", "2a", 0, 0, 0], ["F", "4e", 0.253, 0.203, 0.797]]}}, "values": {"volume_Å3_per_atom": 12.85, "density_g_per_cm3": 3.88, "formation_energy_eV_per_atom": -3.082, "band_gap_eV": 5.05, "least_direct_gap_eV": 5.08, "magnetic_order": "antiferromagnetic", "net_spin_moment_μB_per_formula_unit": 0.0, "largest_atomic_spin_moment_μB": 3.15}, "measured": ["Measured at an unlisted temperature: a = 3.505 Å, b = 4.718 Å, c = 5.561 Å and β = 122.27° (Wyckoff, Crystal Structures, volume 1, 1963; COD 9009095). The relaxed volume is 0.8% smaller. In the measured cell, the relaxed fractional coordinates put every atom within 0.03 Å of its measured place."], "notes_on_the_results": {"notes": ["Relaxed CrF₂: space group P2_1/c, 6 atoms in the primitive cell, 12.85 Å³ per atom, 3.88 g/cm³", "Neighbours: Cr has 6 F (2 at 1.97, 2 at 1.99 and 2 at 2.45 Å) [CrF₆ octahedron, uneven bonds, angles 75 to 105°]. F has 3 Cr (1 at 1.97, 1 at 1.99 and 1 at 2.45 Å, the nearest two 132° apart). The shortest Cr–Cr distance is 3.53 Å.", "The strongest bonds, judged by their lengths, form a three-dimensional network, which would be layers without the Cr–F bonds of 2.45 Å or more.", "Formation energy: −3.082 eV per atom, from antiferromagnetic bcc Cr (space group Im-3m) and F₂ molecules.", "Magnetism: antiferromagnetic, with no net moment. Spins are parallel out to 3.53 Å, and opposed in half of the Cr–Cr pairs at 3.62 Å and in half at 3.89 Å. The spins form alternating (011) layers, 3.3 Å apart. The moments within atomic spheres, whose radii are about 0.4 of each atom's shortest bond and so grow with it, are Cr ±3.15, F ±0.03 μB. r²SCAN searched the magnetic orders from 11 collinear starts, and its best with opposed spins was then relaxed in r²SCAN0, as were parallel spins. In r²SCAN0 it lies 1.4 meV per Cr below them. In r²SCAN itself, the best order with opposed spins lies 1.4 meV per Cr above parallel spins.", "r²SCAN had relaxed the crystal to 13.03 Å³ per atom.", "Band gap (r²SCAN0): 5.05 eV, indirect. The least direct gap is 5.08 eV. That is in the zone of the magnetic cell, which is twice as large as the crystal's primitive cell and folds its bands. On this structure r²SCAN's gap is 1.51 eV, and its least direct gap is 1.61 eV."]}, "run_times": {"this_calculation": ["r²SCAN single point, 20 runs (spin-polarised): from 5 s (6 atoms, 90 k-points, light settings) to 23 s (12 atoms, 48 k-points, light settings) on 4 vCPUs, summing to 3.3 min.", "r²SCAN single point, 2 runs (spin-polarised): 7 s (24 atoms, 24 k-points, light settings) and 37 s (12 atoms, 256 k-points) on 16 vCPUs.", "r²SCAN relaxation (6 atoms, 112 k-points, spin-polarised, 9 steps): 16 s on 4 vCPUs (AMD EPYC).", "r²SCAN relaxation, 4 runs (spin-polarised): from 4 s (6 atoms, 480 k-points, 2 steps) to 17 s (24 atoms, 128 k-points, 5 steps) on 16 vCPUs (AMD EPYC), summing to 42 s.", "r²SCAN0 single point, 2 runs (spin-polarised): 9 s (6 atoms, 72 k-points) and 13 s (12 atoms, 36 k-points) on 16 vCPUs (AMD EPYC).", "PBEsol+U single point, 4 runs (spin-polarised): from 4 s (6 atoms, 36 k-points) to 5 s (12 atoms, 16 k-points) on 4 vCPUs (AMD EPYC), summing to 19 s.", "PBEsol+U search for the lowest filling of the orbitals, 2 runs (spin-polarised, light settings): 6 s (12 atoms, 16 k-points) and 10 s (6 atoms, 36 k-points) on 4 vCPUs (AMD EPYC).", "r²SCAN0 single point, 2 runs (spin-polarised): 20 s (6 atoms, 72 k-points) and 4.8 min (12 atoms, 36 k-points) on 16 vCPUs.", "r²SCAN0 relaxation, 2 runs (spin-polarised): 33 s (6 atoms, 72 k-points, 8 steps) and 47 s (12 atoms, 36 k-points, 7 steps) on 16 vCPUs (AMD EPYC).", "r²SCAN single point with band energies, 3 runs (12 atoms, 256 k-points, spin-polarised): from 7 s (bands at 53 k-points) to 12 s (bands at 215 k-points) on 16 vCPUs (AMD EPYC), summing to 26 s.", "r²SCAN0 single point with band energies (12 atoms, 48 k-points, bands at 3 k-points, spin-polarised): 35 s on 16 vCPUs (AMD EPYC).", "Together these used 2.8 vCPU-hours."]}}